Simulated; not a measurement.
{"guest": "Cl", "face": "Ni(100)", "about": "Cl on the face and between the atoms under it. That bears on whether it gathers at the face of a growing film of Ni, or is buried in it.", "coverage": "1 Cl atom in the cell, or 1.8 on each nm²", "method": "Plane-wave PAW DFT in VASP 6.6.1, with its usual datasets at 450 eV. rev-vdW-DF2 made the structures, from the proposals of the learned potential PET-MAD. RPBE, BEEF-vdW and r²SCAN+rVV10 are single points on those, with all lengths scaled to each one's own lattice. The face is an ideal one, in a small cell with no other defect, and energies are electronic unless they say otherwise. The slab is Ni63, 10.4 Å thick with its lowest 18 atoms held, in a cell of 0.55 nm² by 24 Å. Its k-mesh is 3×3 for structures and 5×5 for energies, which are extrapolated from a Gaussian smearing of 0.2 eV, and have a dipole correction. The slab is a ferromagnet in every run, and rev-vdW-DF2's nonlocal term has its form for spin. Against rev-vdW-DF2's, lengths are +1.8% in RPBE, +1.2% in BEEF-vdW, -0.6% in r²SCAN+rVV10. A depth is measured from the surface that a ball of radius 4 Å traces as it rolls over the film's nuclei. An atom is on the face where that is negative, shallow down to 2.15 Å, and deep from there to 4.3 Å.", "search": "PET-MAD relaxed 41 starts of the atom, on the face and under it, and found 4 minima that leave the other atoms on their sites. DFT relaxed the lowest few of each zone, and also started in up to three shallow holes where PET-MAD has no minimum. A zone's state is the lowest that ended there. Any structure in which whole planes of the film had slid was set aside, even if lower, since these values are for the unfaulted film. PET-MAD then tried 20 bands between near minima, and 48 pushes of the atom. A top is the highest saddle that DFT converged on the lowest route that was found between two states, and was followed down on both sides. A route may begin at any site on the face whose depth is less than −0.8 Å, since moves along the face are taken to be easier. A lower state or route may exist, and a hop this near the face needn't have the bulk's barrier. Last, as a test, each buried state with a film atom over 0.6 Å off its clean site was shaken at random, by about 0.08 Å an atom, and relaxed again. One such shake can miss an unstable state.", "known_errors": ["Our check against measurements, mostly quoted ones, had only lone atoms in pure metals, with no halogen and only two on a lattice site. It added the interstitials' zero-point energies. For the deepest H's energy against the enthalpy of solution in the bulk, in 14 cases (H), rev-vdW-DF2 was off by a mean 0.11 eV (24% of their mean size), and by 21% in the changes between them, which met our mark. The first figure is 42% in RPBE, 52% in BEEF-vdW and 23% in r²SCAN+rVV10. For the face's state against the deepest, beside the enthalpy of segregation, in 15 cases (C, S, Si and H), rev-vdW-DF2 was off by a mean 0.29 eV (23% of their mean size), and by 56% in the changes between them, which missed our mark. The first figure is 25% in RPBE, 25% in BEEF-vdW and 30% in r²SCAN+rVV10. Those on a lattice site were off by 0.70 eV (50%) and 0.75 eV (79%), against measurements that we had marked beforehand as weak.", "For the barriers against measured ones, most of which are of diffusion in the bulk and were set beside the inner hop's, in 15 cases (C, H, N and O), rev-vdW-DF2 was off by a mean 0.24 eV (18% of their mean size), and by 34% in the changes between them, which missed our mark. The first figure is 17% in RPBE, 19% in BEEF-vdW and 19% in r²SCAN+rVV10.", "In random samples, the differences between a case's states and tops moved by a mean 0.01 eV (1% of their mean size) and at most 0.10 eV, in 174 cases, with two more k-points each way in rev-vdW-DF2. Lone atoms' formation energies then moved by a mean 0.01 eV (1% of their mean size) and at most 0.14 eV, in 171 cases. The Bader charges' grid wasn't tested.", "Our DFT code, a second code with its own datasets, differed on the energies between states and tops by a mean 0.02 eV (1% of their mean size) and at most 0.14 eV, in 122 cases, and in r²SCAN+rVV10 by a mean 0.02 eV (1% of their mean size) and at most 0.15 eV, in 122 cases. It didn't repeat the formation energies.", "On lattice sites, a larger slab moved those differences in rev-vdW-DF2 by a mean 0.11 eV (13% of their mean size) and at most 0.53 eV, in 18 cases, and the formation energies by a mean 0.09 eV (5% of their mean size) and at most 0.59 eV, in 20 cases.", "Between the atoms, a larger slab moved those differences in rev-vdW-DF2 by a mean 0.08 eV (4% of their mean size) and at most 0.37 eV, in 9 cases, and the formation energies by a mean 0.05 eV (4% of their mean size) and at most 0.20 eV, in 9 cases.", "With three times the starts, on the same potential, 1 of 119 states and 1 of 15 tops were new or over 0.05 eV lower."], "barriers": {"from the face to the deep state": "None is given, as the deep state fell when shaken."}, "notes_on_the_results": {"doubts": ["The deep state has one of the film's atoms 1.4 Å off its site, so its energy includes that rearrangement."]}, "run_times": ["rev-vdW-DF2 single points on a crystal at several volumes in VASP (1 atoms): 356 s on 16 vCPUs (AMD EPYC).", "RPBE single points on a crystal at several volumes in VASP (1 atoms): 41 s on 16 vCPUs (AMD EPYC).", "BEEF-vdW single points on a crystal at several volumes in VASP (1 atoms): 380 s on 16 vCPUs (AMD EPYC).", "r²SCAN+rVV10 single points on a crystal at several volumes in VASP (1 atoms): 106 s on 16 vCPUs (AMD EPYC).", "a search with the learned potential PET-MAD, 4 runs (63 to 64 atoms): 22 to 2,623 s each on 16 vCPUs (AMD EPYC, Intel Xeon).", "rev-vdW-DF2 relaxation of a slab in VASP, with the learned potential PET-MAD choosing the steps, 9 runs (63 to 64 atoms): 2,730 to 20,843 s each on 16 vCPUs (AMD EPYC, Intel Xeon).", "rev-vdW-DF2 single point on a slab in VASP, with Bader's charges by critic2, 3 runs (63 to 64 atoms): 1,889 to 3,587 s each on 16 vCPUs (AMD EPYC, Intel Xeon).", "RPBE, BEEF-vdW and r²SCAN+rVV10 single points on a slab in VASP, 3 runs (63 to 64 atoms): 15,541 to 23,335 s each on 16 vCPUs (AMD EPYC, Intel Xeon).", "rev-vdW-DF2 test for spin, force constants of a guest, and single point without it in VASP, 2 runs (64 atoms): 3,205 to 4,697 s each on 16 vCPUs (AMD EPYC, Intel Xeon).", "rev-vdW-DF2 search for a saddle in VASP, with the learned potential PET-MAD choosing the steps, 4 runs (64 atoms): 6,725 to 16,853 s each on 16 vCPUs (AMD EPYC).", "rev-vdW-DF2 relaxations from a saddle's two sides in VASP, with the learned potential PET-MAD choosing the steps (64 atoms): 28,875 s on 16 vCPUs (AMD EPYC).", "rev-vdW-DF2 band between two minima in VASP, with the learned potential PET-MAD choosing the steps (64 atoms): 29,629 s on 32 vCPUs (AMD EPYC).", "rev-vdW-DF2 relaxation of a molecule, and its single points in four functionals, in VASP, 2 runs (2 atoms): 132 to 182 s each on 16 vCPUs (AMD EPYC)."]}